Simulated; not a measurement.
{"series": "Guests put into the same voids of amorphous WSi₂, in which only the guest changes", "guest": "Re", "host": "amorphous WSi₂", "what": "One extra Re atom, put in turn into each cell's roomiest void and the roomiest that lies 4.5 Å or more from that, and the lowest way that was found out of the place in which it comes to rest. That can be the site of a host atom, which it has pushed away. These are single hops, often uphill or with neighbours moving too, and not a path across the film.", "method": "Plane-wave PAW DFT in our DFT code, in neutral cells at the host's own lattice, with a Gaussian smearing of 0.1 eV and no vibrational terms. r²SCAN relaxed the atoms to about 0.025 eV/Å, and ran climbing-image elastic bands to 0.06, at the one k-point (¼, ¼, ¼) and without the program's default test that a top has only one unstable direction. Its energies are single points with a search for lower electronic states, on a shifted 2×2×2 mesh, with a smooth cutoff centred on 510 eV, and are extrapolated to no smearing. PBEsol and RPBE have the same structures, scaled to the host's volume in that functional, with no relaxation or search of their own, so a very low barrier can come out negative. They start from r²SCAN's state, or for a foreign guest from V to Ni afresh, with a moment on it.", "search": "The learned potential PET-MAD-S 1.6 let the guest fall, up to six times, to any lower state that it found within 2 Å or behind a barrier under 0.3 eV. It then pulled it in up to 16 directions until it rested in a well 2 Å or more away, and relaxed up to six of those paths. r²SCAN ran up to four of the lowest. From r²SCAN's start, another learned potential then made bands to up to 32 points around the guest, and r²SCAN ran up to three of the lowest. Where r²SCAN met a lower start, both searches proposed again from there, for up to six rounds in all. r²SCAN's lowest band from the last start that moves the guest 1.8 Å or more is given, with any that ends in a well preferred.", "definitions": "The solution energy is the cell's with the guest, less the host's and that of an atom of the guest's element. Where the host relaxed to a lower state once the guest was taken out, that state is the reference (host_settled_by_eV). The barrier is the path's top over its start, and the top over the element is the sum of those two. Any settling of the glass along the path counts in its top and end. An element's reference is its crystal, relaxed in each functional: hexagonal close-packed Re. A rate is (kT/h) exp(−barrier/kT), with that prefactor assumed, for a guest that is already at the start. It ignores the hop back, and so is no rate of diffusion. Neighbours lie within 0.45 Å of the sum of the two covalent radii. Charges and volumes are Bader's, and are null where the program warned of unstable basins at or beside the guest, and for Be, whose charges proved erratic. Moments are Hirshfeld's, and in a host that is otherwise no magnet a small one on the cell alone may be an artefact. atoms_near lists those within 3.6 Å of the guest, by their x, y and z from it in Å. band is at the one k-point, and gives each image's distance of the guest from its start in Å, and its energy in eV. Of the other bands, an unfinished one was usually stopped as too high, so its top is no saddle, and one to no well ends under 0.05 eV below its top. band's_warnings are the program's own codes. estimated_change_at_a_relaxed_volume_eV comes from the pressures and the bulk modulus, and isn't included in any value.", "lab_check": "This missed its check. It rests on three loose measurements of Cu's activation energy, with a mark of 25% on average. The last probably includes the energy of solution, and our mean top over the element is 58% under it. We found no value that we could use for amorphous Ta–N, Ta–Si–N, Ti–Si–N, W–N or a carbide. In 32 scored cases in metallic glasses the same barrier was on average 53% off, and too low in all. So these single hops' barriers and rates shouldn't be taken for those of long-range diffusion. No solution energy was checked.", "known_errors": "Sites differ, so in nitrides and carbides a case's mean solution energy has a standard error of about 0.24 eV (34% of its typical size), and its mean barrier one of 0.23 eV (18%). In other hosts those are 0.16 eV (26%) and 0.18 eV (16%). A missed path leaves a barrier too high, and a missed site leaves a solution energy too high and usually its barrier too low. A settling of the glass that no run exposed counts as binding, and leaves a solution energy too low. The later rounds of the search lowered the first round's top by over 0.1 eV in 161 of 791 voids. In 5% of hops the motion across the top is chiefly the host's, so the barrier of the guest's own step may differ. In 15 cases, a search twice as hard from another seed moved 90 solution energies by a mean of 0.24 eV (31% of their mean size): 22 down and 14 up by over 0.1 eV, and at worst by 2.0. It moved 88 barriers by a mean of 0.29 eV (22% of their mean size): 22 down and 24 up by over 0.1 eV, and at worst by 2.5. It moved those 15 cases' mean barriers by a mean of 0.16 eV (12% of their mean size). Going from the one k-point to the mesh moved 1309 barriers of voids and vacancies by a mean of 0.05 eV (5% of their mean size), and a 3×3×3 mesh then moved 16 voids' barriers by a mean of 0.02 eV (1% of their mean size). VASP's r²SCAN, on the same structures, differed from 23 barriers by a mean of 0.005 eV (0.5% of their mean size). The test of a top's order left 13 voids' barriers unchanged, 12 of them in metallic glasses. Three more, in trial cells of nitrides, gave no comparison, as the repeat found a lower start. No larger cell was tried.", "the_host": {"cells": "3 periodic cells with no surface, chosen from four or five for a low energy and no strong Bragg peak, though so small a cell can be partly ordered or demixed. Learned potentials quenched them from the melt (NEP89, under 1 GPa, at about 2 and 10 K/ps). The learned PET-MAD-S 1.6 annealed each briefly and kept whichever of 580 or more local disturbances, swaps of unlike atoms among them, lowered it, and r²SCAN relaxed it to about zero stress. Such a glass can still settle further, and a deposited film can be more porous, less pure or crystalline.", "atoms_in_a_cell": {"Si": 72, "W": 36}, "in_r²SCAN_without_spin": {"density_g_cm3": 9.02, "one_cell's_rough_bulk_modulus_GPa": 180, "states_at_the_Fermi_level_per_eV_and_atom": 0.32, "mean_Bader_charges_e": {"Si": -0.1, "W": 0.2}}}, "over_the_voids": {"solution_energy_eV": {"count": 6, "mean": {"r²SCAN": -0.6, "PBEsol": -0.62, "RPBE": -0.51}, "r²SCAN's_range": [-1.46, 0.09], "r²SCAN's_standard_error": 0.23, "methods'_agreement_beyond_0.05_eV": {"on_each_member's_sign": {"agree": 5, "disagree": 1}, "on_each_pair's_order": {"agree": 13, "disagree": 0, "too_close_to_tell": 2}}}, "barrier_eV": {"count": 6, "mean": {"r²SCAN": 1.7, "PBEsol": 1.64, "RPBE": 1.54}, "r²SCAN's_range": [0.87, 2.64], "r²SCAN's_standard_error": 0.3, "methods'_agreement_beyond_0.05_eV": {"on_each_member's_sign": {"agree": 6, "disagree": 0}, "on_each_pair's_order": {"agree": 15, "disagree": 0}}}, "top_over_the_element_eV": {"count": 6, "mean": {"r²SCAN": 1.1, "PBEsol": 1.02, "RPBE": 1.03}, "r²SCAN's_range": [0.19, 1.6], "r²SCAN's_standard_error": 0.2, "methods'_agreement_beyond_0.05_eV": {"on_each_member's_sign": {"agree": 6, "disagree": 0}, "on_each_pair's_order": {"agree": 10, "disagree": 3, "too_close_to_tell": 2}}}}, "voids": [{"cell": 1, "solution_energy_eV": {"r²SCAN": -0.02, "PBEsol": -0.05, "RPBE": 0.08}, "barrier_eV": {"r²SCAN": 1.29, "PBEsol": 1.44, "RPBE": 1.25}, "top_over_the_element_eV": {"r²SCAN": 1.27, "PBEsol": 1.39, "RPBE": 1.32}, "end_over_start_eV": {"r²SCAN": 0.91, "PBEsol": 1.17, "RPBE": 0.96}, "log10_of_the_hop's_rate_per_s": {"100 °C": {"r²SCAN": -4.5, "PBEsol": -6.6, "RPBE": -3.9, "spread": 2.7}, "400 °C": {"r²SCAN": 3.5, "PBEsol": 2.3, "RPBE": 3.8, "spread": 1.5}}, "in_r²SCAN": {"start's_distance_from_the_void_Å": 0.6, "at_the_start": {"neighbours": {"Si": {"count": 8, "shortest_Å": 2.4, "mean_Å": 2.62}, "W": {"count": 6, "shortest_Å": 3.02, "mean_Å": 3.26}}, "charge_e": -0.57, "volume_Å³": 18.0, "moment_μB": 0.0, "atoms_near": "Si -2.10 -1.04 0.53; Si 1.69 -0.98 1.46; Si -1.77 0.39 -1.67; Si 0.84 -2.26 -0.75; Si -0.86 -0.25 2.56; Si 1.00 2.55 -0.43; Si 1.35 0.47 -2.41; Si -0.08 2.00 1.97; W 2.37 1.35 1.30; W 2.98 -0.74 -0.89; W -2.53 1.38 1.48; W -0.30 -2.53 2.09; W -1.64 -2.05 -2.05; Si -1.35 3.06 -0.04; W -0.49 2.39 -2.44"}, "host_atoms_displaced_over_1_Å_at_the_start": {}, "rise_in_the_cell's_pressure_on_insertion_GPa": 0.63, "estimated_change_at_a_relaxed_volume_eV": {"solution_energy": -0.01, "barrier": -0.09}, "at_the_top": {"neighbours": {"Si": {"count": 6, "shortest_Å": 2.31, "mean_Å": 2.45}, "W": {"count": 5, "shortest_Å": 2.66, "mean_Å": 3.06}}, "charge_e": -0.87, "volume_Å³": 18.1, "moment_μB": 0.0, "atoms_near": "Si 1.51 1.64 -0.59; Si 0.88 -1.69 1.52; Si -1.99 1.22 0.74; Si -0.96 -1.00 -2.03; Si 0.54 0.37 2.41; Si 1.91 -1.34 -0.94; W -2.07 -1.67 0.14; W 2.80 0.12 1.09; W -0.61 3.00 -0.53; W -1.98 1.19 -2.23; W 0.31 -3.24 -0.50; Si -2.23 -0.36 2.59"}, "moving_most_across_the_top": "the guest", "at_the_end": {"neighbours": {"Si": {"count": 6, "shortest_Å": 2.34, "mean_Å": 2.49}, "W": {"count": 6, "shortest_Å": 2.71, "mean_Å": 3.07}}, "charge_e": -0.73, "volume_Å³": 17.6, "moment_μB": 0.0}, "jump_Å": 2.68, "neighbours_left_behind": 7, "other_atoms_that_moved_over_1_Å": ["Si 1.7", "Si 1.5", "Si 1.5", "Si 1.2", "Si 1.1"], "band": [[0.0, 0.0], [0.5, 0.67], [1.0, 1.13], [1.2, 1.04], [1.6, 0.48], [1.6, 0.47], [1.7, 0.63], [1.8, 1.13], [2.1, 1.38], [2.4, 1.14], [2.7, 0.99]], "other_bands'_tops_eV": ["1.39", "1.63 (unfinished)", "1.77 (unfinished)", "1.87 (unfinished)", "2.58 (unfinished)"], "moved_with_spin": false, "rise_in_the_cell's_pressure_from_start_to_top_GPa": 1.33}}, {"cell": 1, "solution_energy_eV": {"r²SCAN": -0.65, "PBEsol": -0.68, "RPBE": -0.59}, "barrier_eV": {"r²SCAN": 2.25, "PBEsol": 1.99, "RPBE": 1.91}, "top_over_the_element_eV": {"r²SCAN": 1.6, "PBEsol": 1.31, "RPBE": 1.31}, "end_over_start_eV": {"r²SCAN": 1.53, "PBEsol": 1.46, "RPBE": 1.42}, "log10_of_the_hop's_rate_per_s": {"100 °C": {"r²SCAN": -17.5, "PBEsol": -14.0, "RPBE": -12.8, "spread": 4.7}, "400 °C": {"r²SCAN": -3.7, "PBEsol": -1.8, "RPBE": -1.1, "spread": 2.6}}, "host_settled_by_eV": {"r²SCAN": 0.3}, "in_r²SCAN": {"start's_distance_from_the_void_Å": 1.8, "at_the_start": {"neighbours": {"Si": {"count": 7, "shortest_Å": 2.35, "mean_Å": 2.46}, "W": {"count": 3, "shortest_Å": 2.92, "mean_Å": 2.99}}, "charge_e": -1.21, "volume_Å³": 18.8, "moment_μB": 0.0, "atoms_near": "Si 1.88 -0.46 1.33; Si -0.64 -2.29 -0.02; Si -1.74 1.61 0.48; Si 0.11 1.77 -1.65; Si -0.15 -0.93 -2.32; Si 2.30 0.17 -0.99; Si -1.56 -0.53 2.04; W 0.30 1.29 2.60; W 1.69 -2.30 -1.00; W -2.99 -0.52 -0.10; Si 0.39 3.14 0.71"}, "host_atoms_displaced_over_1_Å_at_the_start": {"Si": 1}, "rise_in_the_cell's_pressure_on_insertion_GPa": 1.16, "estimated_change_at_a_relaxed_volume_eV": {"solution_energy": -0.07, "barrier": -0.03}, "at_the_top": {"neighbours": {"Si": {"count": 6, "shortest_Å": 2.3, "mean_Å": 2.48}, "W": {"count": 3, "shortest_Å": 2.65, "mean_Å": 3.02}}, "charge_e": null, "moment_μB": 0.0, "atoms_near": "Si -0.95 -1.77 1.12; Si 0.14 -0.99 -2.22; Si -0.03 2.24 -1.01; Si 2.39 0.60 -0.28; Si 1.61 0.00 2.00; W 1.72 -2.02 0.08; Si -1.44 1.88 1.21; W -3.03 -0.08 0.85; W -0.95 -2.92 -1.11; Si -2.70 -1.11 -1.56; Si -1.71 -0.07 3.06"}, "moving_most_across_the_top": "the guest", "at_the_end": {"neighbours": {"Si": {"count": 6, "shortest_Å": 2.37, "mean_Å": 2.5}, "W": {"count": 4, "shortest_Å": 2.88, "mean_Å": 3.0}}, "charge_e": -0.76, "volume_Å³": 18.4, "moment_μB": 0.0}, "jump_Å": 2.27, "neighbours_left_behind": 4, "other_atoms_that_moved_over_1_Å": ["Si 1.7", "Si 1.3"], "band": [[0.0, 0.0], [0.0, 0.33], [0.1, 0.62], [0.4, 1.76], [1.0, 2.3], [1.5, 2.0], [1.7, 1.84], [1.8, 1.9], [1.8, 2.11], [2.1, 1.89], [2.3, 1.74]], "other_bands'_tops_eV": ["2.31", "2.69 (unfinished)", "2.73 (unfinished)", "3.32 (unfinished)", "3.74 (unfinished)"], "moved_with_spin": false, "rise_in_the_cell's_pressure_from_start_to_top_GPa": 0.26}}, {"cell": 2, "solution_energy_eV": {"r²SCAN": -0.82, "PBEsol": -0.84, "RPBE": -0.66}, "barrier_eV": {"r²SCAN": 1.01, "PBEsol": 1.02, "RPBE": 0.94}, "top_over_the_element_eV": {"r²SCAN": 0.19, "PBEsol": 0.18, "RPBE": 0.28}, "end_over_start_eV": {"r²SCAN": 0.53, "PBEsol": 0.57, "RPBE": 0.47}, "log10_of_the_hop's_rate_per_s": {"100 °C": {"r²SCAN": -0.7, "PBEsol": -0.9, "RPBE": 0.2, "spread": 1.1}, "400 °C": {"r²SCAN": 5.6, "PBEsol": 5.5, "RPBE": 6.1, "spread": 0.6}}, "host_settled_by_eV": {"r²SCAN": 0.04}, "in_r²SCAN": {"start's_distance_from_the_void_Å": 0.6, "at_the_start": {"neighbours": {"Si": {"count": 7, "shortest_Å": 2.43, "mean_Å": 2.53}, "W": {"count": 4, "shortest_Å": 2.88, "mean_Å": 3.05}}, "charge_e": -0.62, "volume_Å³": 17.9, "moment_μB": 0.0, "atoms_near": "Si 0.25 -0.31 -2.39; Si -2.45 0.05 0.05; Si 0.39 -2.28 -0.82; Si 2.19 -1.13 0.37; Si 0.42 2.12 -1.33; Si -1.16 -1.76 1.59; Si 0.38 2.03 1.77; W 2.49 1.40 0.34; W 1.20 -0.62 2.58; W -1.55 0.57 2.64; W -1.95 0.88 -2.51; Si -2.31 2.47 1.21"}, "host_atoms_displaced_over_1_Å_at_the_start": {"Si": 2}, "rise_in_the_cell's_pressure_on_insertion_GPa": 0.52, "estimated_change_at_a_relaxed_volume_eV": {"solution_energy": -0.01, "barrier": -0.01}, "at_the_top": {"neighbours": {"Si": {"count": 7, "shortest_Å": 2.39, "mean_Å": 2.54}, "W": {"count": 4, "shortest_Å": 3.16, "mean_Å": 3.22}}, "charge_e": -0.55, "volume_Å³": 19.0, "moment_μB": 0.0, "atoms_near": "Si 0.82 0.83 -2.08; Si 1.44 -1.93 -0.34; Si -1.97 1.24 0.72; Si 2.44 -0.02 0.64; Si -1.37 -2.04 -0.72; Si -1.02 -0.72 2.23; Si -2.61 -0.11 -1.27; W -0.26 -2.90 1.23; W -1.51 1.95 -2.01; W 1.42 0.39 2.90; W -0.90 -0.90 -3.04; Si 0.63 3.25 -0.99"}, "moving_most_across_the_top": "the guest", "at_the_end": {"neighbours": {"Si": {"count": 7, "shortest_Å": 2.38, "mean_Å": 2.45}, "W": {"count": 4, "shortest_Å": 2.82, "mean_Å": 3.02}}, "charge_e": -0.9, "volume_Å³": 17.9, "moment_μB": 0.0}, "jump_Å": 1.9, "neighbours_left_behind": 5, "other_atoms_that_moved_over_1_Å": ["Si 1.1", "Si 1.1", "Si 1.0"], "band": [[0.0, 0.0], [0.1, 0.0], [0.2, 0.01], [0.6, 0.52], [1.2, 1.07], [1.4, 0.97], [1.4, 0.96], [1.5, 0.92], [1.8, 1.07], [1.9, 0.74], [1.9, 0.63]], "band's_warnings": ["neb_end_point"], "other_bands'_tops_eV": ["1.70 (unfinished)", "1.97 (unfinished)", "2.49 (unfinished)", "2.39 (unfinished)"], "moved_with_spin": false, "rise_in_the_cell's_pressure_from_start_to_top_GPa": 0.18}}, {"cell": 2, "took_the_site_of_a_host_atom": "Si", "solution_energy_eV": {"r²SCAN": -1.46, "PBEsol": -1.59, "RPBE": -1.38}, "barrier_eV": {"r²SCAN": 2.64, "PBEsol": 2.95, "RPBE": 2.63}, "top_over_the_element_eV": {"PBEsol": 1.36, "RPBE": 1.25}, "end_over_start_eV": {"PBEsol": 2.71, "RPBE": 2.42}, "log10_of_the_hop's_rate_per_s": {"100 °C": {"r²SCAN": -22.7, "PBEsol": -27.0, "RPBE": -22.6, "spread": 4.4}, "400 °C": {"r²SCAN": -6.6, "PBEsol": -8.9, "RPBE": -6.5, "spread": 2.4}}, "in_r²SCAN": {"start's_distance_from_the_void_Å": 2.1, "at_the_start": {"neighbours": {"Si": {"count": 8, "shortest_Å": 2.42, "mean_Å": 2.53}, "W": {"count": 2, "shortest_Å": 2.98, "mean_Å": 3.05}}, "charge_e": -0.64, "volume_Å³": 18.0, "moment_μB": 0.0, "atoms_near": "Si -2.36 0.39 0.35; Si 1.45 -1.92 -0.40; Si -0.67 2.12 1.13; Si -0.07 -0.43 2.47; Si -0.92 -2.34 0.39; Si 1.19 1.63 -1.55; Si 2.21 -0.23 1.38; Si -1.05 0.71 -2.37; W 1.74 2.28 0.80; W -2.32 -1.37 -1.59; Si 3.23 0.55 -0.81; Si -0.23 -2.60 -2.21"}, "host_atoms_displaced_over_1_Å_at_the_start": {"Si": 2}, "rise_in_the_cell's_pressure_on_insertion_GPa": 0.29, "estimated_change_at_a_relaxed_volume_eV": {"solution_energy": 0.0, "barrier": -0.14}, "at_the_top": {"neighbours": {"Si": {"count": 8, "shortest_Å": 2.3, "mean_Å": 2.54}, "W": {"count": 3, "shortest_Å": 2.93, "mean_Å": 3.1}}, "charge_e": -1.07, "volume_Å³": 18.7, "moment_μB": 0.0, "atoms_near": "Si -0.81 -1.09 -1.86; Si 1.04 -1.73 1.19; Si 0.58 2.22 0.77; Si -1.97 0.67 1.27; Si 1.67 -0.40 -1.82; Si -1.66 1.53 -1.22; Si -1.32 -1.95 1.47; W 2.01 0.37 2.10; Si 2.58 1.37 -0.26; Si -0.45 0.25 3.06; W 1.10 -2.76 -1.07; W -2.98 -1.09 -0.50; Si 3.45 -0.92 0.33"}, "moving_most_across_the_top": "the guest", "at_the_end": {"neighbours": {"Si": {"count": 8, "shortest_Å": 2.32, "mean_Å": 2.5}, "W": {"count": 3, "shortest_Å": 3.0, "mean_Å": 3.1}}, "charge_e": -1.15, "volume_Å³": 18.5, "moment_μB": 0.0}, "jump_Å": 2.75, "neighbours_left_behind": 6, "other_atoms_that_moved_over_1_Å": [], "band": [[0.0, 0.0], [0.2, 0.44], [1.0, 1.57], [1.8, 1.4], [2.0, 1.75], [2.5, 2.59], [2.8, 2.44]], "other_bands'_tops_eV": ["2.61", "2.67", "3.07 (unfinished)", "3.10 (unfinished)", "3.11 (unfinished)", "3.17 (unfinished)"], "moved_with_spin": false, "rise_in_the_cell's_pressure_from_start_to_top_GPa": 1.84}}, {"cell": 3, "doubts": ["Some of these results are doubtful; see the notes after them."], "solution_energy_eV": {"r²SCAN": -0.77, "PBEsol": -0.71, "RPBE": -0.68}, "barrier_eV": {"r²SCAN": 2.16, "PBEsol": 1.71, "RPBE": 1.8}, "top_over_the_element_eV": {"r²SCAN": 1.38, "PBEsol": 1.0, "RPBE": 1.12}, "end_over_start_eV": {"r²SCAN": 1.94, "PBEsol": 1.53, "RPBE": 1.57}, "log10_of_the_hop's_rate_per_s": {"100 °C": {"r²SCAN": -16.3, "PBEsol": -10.2, "RPBE": -11.4, "spread": 6.1}, "400 °C": {"r²SCAN": -3.0, "PBEsol": 0.3, "RPBE": -0.3, "spread": 3.3}}, "in_r²SCAN": {"start's_distance_from_the_void_Å": 0.3, "at_the_start": {"neighbours": {"Si": {"count": 8, "shortest_Å": 2.35, "mean_Å": 2.56}, "W": {"count": 4, "shortest_Å": 2.83, "mean_Å": 3.01}}, "charge_e": -0.89, "volume_Å³": 17.6, "moment_μB": 0.0}, "host_atoms_displaced_over_1_Å_at_the_start": {}, "rise_in_the_cell's_pressure_on_insertion_GPa": 1.58, "estimated_change_at_a_relaxed_volume_eV": {"solution_energy": -0.07, "barrier": 0.04}, "at_the_top": {"neighbours": {"Si": {"count": 6, "shortest_Å": 2.4, "mean_Å": 2.64}, "W": {"count": 4, "shortest_Å": 2.57, "mean_Å": 2.72}}, "charge_e": -0.56, "volume_Å³": 17.9, "moment_μB": 0.0, "atoms_near": "Si 1.39 1.81 -0.73; Si -0.37 -0.72 2.32; Si -0.60 -1.90 -1.49; Si 1.93 -1.08 -1.14; W 1.41 1.17 1.80; W 0.75 -2.55 0.61; W -2.20 -1.56 0.75; W -2.03 0.17 -1.93; Si -0.33 2.80 0.87; Si 0.21 0.99 -2.89; Si -1.16 2.52 -1.35"}, "moving_most_across_the_top": "Si, 3.8 Å from the guest", "at_the_end": {"neighbours": {"Si": {"count": 5, "shortest_Å": 2.39, "mean_Å": 2.55}, "W": {"count": 4, "shortest_Å": 2.58, "mean_Å": 2.72}}, "charge_e": -0.59, "volume_Å³": 18.1, "moment_μB": 0.0}, "jump_Å": 2.35, "neighbours_left_behind": 6, "other_atoms_that_moved_over_1_Å": ["Si 2.4", "Si 1.9", "Si 1.5"], "band": [[0.0, 0.0], [0.0, 0.75], [0.6, 1.58], [0.9, 1.58], [0.7, 0.75], [0.8, 0.33], [1.3, 1.2], [2.1, 2.01], [2.1, 2.09], [2.3, 2.13], [2.4, 1.9]], "other_bands'_tops_eV": ["2.16", "2.62", "1.23 (to no well)", "2.62 (unfinished)", "2.90 (unfinished)"], "moved_with_spin": false, "rise_in_the_cell's_pressure_from_start_to_top_GPa": -0.59}, "notes_on_the_results": {"doubts": ["The motion across the top is chiefly that of other atoms, so the barrier of the hopping atom's own step may differ."]}}, {"cell": 3, "solution_energy_eV": {"r²SCAN": 0.09, "PBEsol": 0.12, "RPBE": 0.19}, "barrier_eV": {"r²SCAN": 0.87, "PBEsol": 0.74, "RPBE": 0.71}, "top_over_the_element_eV": {"r²SCAN": 0.95, "PBEsol": 0.86, "RPBE": 0.9}, "end_over_start_eV": {"r²SCAN": 0.52, "PBEsol": 0.19, "RPBE": 0.24}, "log10_of_the_hop's_rate_per_s": {"100 °C": {"r²SCAN": 1.2, "PBEsol": 2.9, "RPBE": 3.3, "spread": 2.1}, "400 °C": {"r²SCAN": 6.7, "PBEsol": 7.6, "RPBE": 7.8, "spread": 1.1}}, "in_r²SCAN": {"start's_distance_from_the_void_Å": 0.7, "at_the_start": {"neighbours": {"Si": {"count": 7, "shortest_Å": 2.44, "mean_Å": 2.56}, "W": {"count": 6, "shortest_Å": 2.83, "mean_Å": 3.09}}, "charge_e": -0.54, "volume_Å³": 17.5, "moment_μB": 0.0}, "host_atoms_displaced_over_1_Å_at_the_start": {"Si": 2}, "rise_in_the_cell's_pressure_on_insertion_GPa": 1.32, "estimated_change_at_a_relaxed_volume_eV": {"solution_energy": -0.05, "barrier": -0.01}, "at_the_top": {"neighbours": {"Si": {"count": 7, "shortest_Å": 2.39, "mean_Å": 2.53}, "W": {"count": 6, "shortest_Å": 2.92, "mean_Å": 3.12}}, "charge_e": -0.69, "volume_Å³": 17.4, "moment_μB": 0.0}, "moving_most_across_the_top": "the guest", "at_the_end": {"neighbours": {"Si": {"count": 6, "shortest_Å": 2.38, "mean_Å": 2.57}, "W": {"count": 5, "shortest_Å": 2.88, "mean_Å": 3.11}}, "charge_e": -0.52, "volume_Å³": 18.1, "moment_μB": 0.0}, "jump_Å": 2.32, "neighbours_left_behind": 6, "other_atoms_that_moved_over_1_Å": ["Si 2.1", "Si 1.3", "Si 1.1", "Si 1.0"], "band": [[0.0, 0.0], [0.3, 0.39], [0.7, 0.97], [1.0, 0.85], [1.1, 0.63], [1.5, 0.28], [1.5, 0.37], [1.6, 0.45], [1.8, 0.65], [2.2, 0.52], [2.3, 0.45]], "band's_warnings": ["neb_end_point"], "other_bands'_tops_eV": ["1.55 (unfinished)", "1.59 (unfinished)", "2.71 (unfinished)"], "moved_with_spin": false, "rise_in_the_cell's_pressure_from_start_to_top_GPa": 0.15}}], "run_times": ["a search for paths on the learned potential PET-MAD-S 1.6 (109 atoms): 6,049 s on 16 vCPUs (AMD EPYC).", "r²SCAN relaxations and elastic bands in our DFT code, for a guest in a void, 14 runs (109 atoms): 46 to 136 s each on one H100.", "searches for saddles and their ends with a learned potential, and not DFT, 7 runs (109 atoms): 49 to 149 s each on one shared H100.", "searches for lower electronic states, and single points in r²SCAN, PBEsol and RPBE, in our DFT code, 9 runs (108 to 109 atoms): 24 to 70 s each on one H100.", "a search for paths on the learned potential PET-MAD-S 1.6 (109 atoms): 2,293 s on 4 vCPUs (AMD EPYC).", "r²SCAN relaxation of an element's crystal in our DFT code (2 atoms): 13 s on 8 vCPUs (AMD EPYC).", "PBEsol relaxation of an element's crystal in our DFT code (2 atoms): 9 s on 8 vCPUs (AMD EPYC).", "RPBE relaxation of an element's crystal in our DFT code (2 atoms): 10 s on 8 vCPUs (AMD EPYC).", "searches for lower electronic states, and single points in r²SCAN, PBEsol and RPBE, in our DFT code, 2 runs (108 atoms): 21 to 27 s each on one H200."]}